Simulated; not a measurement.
{"formula": "ScNiIrSi3", "space_group": "I4/mmm", "property": "Mössbauer parameters", "of": {"nucleus": "193Ir"}, "method": {"name": "r²SCAN", "program": "dft", "known_error": "These runs use's own PAW data, which differ from the ground state's."}, "notes": ["Spin–orbit coupling is left out, which can move the gradients at and beside Ir. In our tests it moved some heavy elements' by next to nothing, and Bi's in Bi₂Se₃ by over half."], "structure": {"cell": {"a": 3.926, "c": 23.344}, "sites": [["Sc", "4e", 0, 0, 0.1464], ["Ni", "4e", 0, 0, 0.4027], ["Ir", "4d", 0, 0.5, 0.25], ["Si", "4e", 0, 0, 0.3077], ["Si", "8g", 0, 0.5, 0.0507]], "relaxed_in": "r²SCAN", "starting_structure": "a calculated one, made by putting other elements into a structure from the Materials Project or the Crystallography Open Database and relaxing it with the learned potential PET-OMat"}, "values": {"sites": {"Ir": {"isomer_shift_mm_per_s": 0.16, "quadrupole_splitting_mm_per_s": 3.14, "Vzz_1e21_V_per_m2": 20.4, "asymmetry": 0, "Vzz_axis": "along c"}}}, "ground_state": {"method": "r²SCAN", "program": "dft", "energy_above_hull_meV_per_atom": 37, "magnetic_order": "none"}, "notes_on_the_results": {"notes": ["The parameters are for atoms at rest. Velocities are for the γ ray of 73 keV. The splitting has the sign of eQVzz, for the ground level's tabulated quadrupole moment Q of +751 mb (Stone, IAEA, INDC(NDS)-0833, 2021).", "By Löwdin's projections in the DFT code, Ir's d orbitals hold 8.12 electrons, and dxy + dx²−y² − (dxz + dyz)/2 − dz² is −0.12, with z along the axis of Vzz. These counts move charge from anions to cations, so they compare only between sites with like neighbours, and to about 0.03 electron. A positive imbalance makes Vzz more positive, but uneven p orbitals, which aren't counted, often outweigh it.", "The isomer shift is against Ir metal, from the density at the nucleus by a straight line that is fitted to the measured shifts of 7 sites. So few sites make the known error itself unsure, and five of them are complex ions, which we calculated in salts of our own choice."]}, "run_times": {"this_property": ["r²SCAN single point with electric field gradients (12 atoms, 1,024 k-points): 39 s on 4 vCPUs (Intel Xeon).", "r²SCAN single point with electric field gradients on a coarser k-mesh as a check (12 atoms, 675 k-points): 21 s on 4 vCPUs (Intel Xeon).", "r²SCAN single point (12 atoms, 675 k-points): 34 s on 4 vCPUs (AMD EPYC).", "Together these used 6.3 vCPU-minutes."]}}